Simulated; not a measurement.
{"formula": "WF5", "space_group": "C2/c", "property": "Bader charges", "method": {"name": "r²SCAN+U+rVV10 (U = 3 eV on W), with Bader's analysis of the density", "program": "our DFT code", "known_error": "In our tests on over 100 crystals, our DFT code's and VASP's mean charges of an element differed by 0.01 e in the median, and by about 0.3 e at most, in perchlorates, where our DFT code's match a calculation with all the electrons."}, "notes": ["Sites are numbered by element in the order of the structure's list, and are given only where an element's atoms differ by 0.05 e or more.", "A Bader charge is not an oxidation state: in a salt it's usually smaller, and in an alloy it also counts how the atoms share the space.", "Our own script averages the atoms' charges, and gives any maximum of the density on a bond between two like atoms of a non-metal or metalloid to those atoms.", "The values leave out spin–orbit coupling.", "The remaining notes are on the crystal's structure and ground state.", "The magnetic orders were compared without spin–orbit coupling, which is strong on W, and can change which is lowest.", "r²SCAN+U+rVV10 can choose the wrong magnetic order, or give one to a crystal that really has none.", "A U can give moments to a compound with one d electron that really has none, as it does the metal SrVO₃, and VO₂, whose ions really pair."], "caution": "The crystal's structure or ground state is in some doubt; see the notes after the results.", "structure": {"cell": {"a": 9.582, "b": 4.77, "c": 7.531, "beta": 113.71}, "sites": [["W", "4a", 0, 0, 0], ["F", "4e", 0, 0.1538, 0.25], ["F", "8f", 0.0956, 0.3183, 0.9558], ["F", "8f", 0.1934, 0.1394, 0.6391]], "relaxed_in": "r²SCAN+U+rVV10 (U = 3 eV on W)", "starting_structure": "a calculated one from the Materials Project"}, "values": {"mean_charges_e": {"W": 3.19, "F": -0.64}, "charges_of_unlike_sites_e": {"F1": -0.68, "F2": -0.64, "F3": -0.61}, "mean_basin_volumes_Å3": {"W": 9.5, "F": 13.9}}, "ground_state": {"method": "r²SCAN+U+rVV10", "program": "our DFT code", "energy_above_hull_meV_per_atom": 56, "magnetic_order": "ferromagnetic", "kind_of_order_is_decided_in_this_method": false}, "notes_on_the_results": {"notes": ["The remaining notes are on the crystal's structure and ground state.", "The crystal's relaxation moved far from the starting structure.", "Another structure of this formula, one built by analogy with a form of MoF₅, in space group C2/m, lies 53 meV per atom below the crystal.", "The magnetic order is undecided, since the lowest states are too close to rank with confidence.", "The gap depends on the order: in r²SCAN+U+rVV10 and on the same k-points, another state, with opposed spins and no net moment, has a gap that is 0.06 eV wider.", "The gap in r²SCAN+U+rVV10 may be too narrow, but a U on Mo or W can also open a gap in a crystal that is really a metal."]}, "run_times": {"this_property": ["Our DFT code, r²SCAN+U+rVV10 single point with Bader charges (12 atoms, 240 k-points, spin-polarised): 21 s on 16 vCPUs (AMD EPYC)."]}}